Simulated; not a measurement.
{"formula": "AgHg3Cl8", "space_group": "P-1", "property": "magnetic ordering temperature, exchange couplings and magnons", "method": {"name": "r²SCAN+rVV10 fit to collinear orders' energies, with a classical Monte Carlo", "program": "The DFT code and UppASD 6.0.2", "known_error": "Our tests had too few crystals with such spins to give its error."}, "notes": ["The couplings are from the energies of collinear orders, with the relaxed crystal held. 14 runs were made, in cells of up to 24 atoms. The k-meshes have 32 points.", "The Curie–Weiss temperature is much rougher than an ordering temperature, and can have the wrong sign where couplings compete.", "A coupling's neighbours are the number of such pairs that an atom of its first site has, on average.", "With the same couplings, quantum spins S would have mean-field and Curie–Weiss temperatures (S + 1)/S times as large as these classical ones.", "The values leave out spin–orbit coupling.", "The remaining notes are on the crystal's structure and ground state.", "Without a U, the gap in r²SCAN+rVV10 of a compound with moments on an open d shell can be several times too narrow.", "r²SCAN+rVV10 can choose the wrong magnetic order, or give one to a crystal that really has none."], "caution": "Some of these results are doubtful; see the notes after them.", "structure": {"cell": {"a": 7.09, "b": 7.588, "c": 7.389, "alpha": 119.84, "beta": 109.33, "gamma": 95.06}, "sites": [["Ag", "1a", 0, 0, 0], ["Hg", "1c", 0, 0.5, 0], ["Hg", "1f", 0.5, 0, 0.5], ["Hg", "1h", 0.5, 0.5, 0.5], ["Cl", "2i", 0.2434, 0.785, -0.0073], ["Cl", "2i", 0.2337, 0.2498, -0.0152], ["Cl", "2i", 0.2297, 0.7737, 0.4856], ["Cl", "2i", 0.2542, 0.2894, 0.5213]], "relaxed_in": "r²SCAN+rVV10", "starting_structure": "a calculated one from the Alexandria database"}, "values": {"neel_temperature_K": 25, "mean_field_temperature_K": 59, "curie_weiss_temperature_K": -59, "model_keeps_the_order": true, "magnon_bandwidth_meV": 31, "fastest_magnon_speed_km_per_s": 25, "mean_spins_with_what_they_induce_μB": {"Ag": 1.0}, "chief_couplings": [{"pair": "Ag–Ag", "distance_Å": 7.09, "neighbours": 2, "spins": "opposed", "J_meV": -4.38}, {"pair": "Ag–Ag", "distance_Å": 7.59, "neighbours": 2, "spins": "opposed", "J_meV": -3.25}]}, "ground_state": {"method": "r²SCAN+rVV10", "program": "dft", "energy_above_hull_meV_per_atom": 18, "magnetic_order": "antiferromagnetic"}, "notes_on_the_results": {"notes": ["They are fitted to E = −Σ J e·e over pairs of unit vectors, so a positive J favours parallel spins. There are 6 couplings, out to 8.4 Å, which take in those of longer bonds. Of the couplings, 4 are too small to tell from none, and taken as none. The fit misses the energies by 0.23 meV per spin, where those energies span 16 meV per spin. So large a misfit could hide weak couplings that matter, so the results are rough. Divalent silver is like divalent copper, for which KCuF₃ came out over four times too warm, and it has hardly been tested here.", "All of one atom's couplings add up to: Ag +15.3 meV. In such a sum each counts as positive where it favours this order. In the model, parallel spins lie 15 meV per spin above this order, with the structure held.", "In the model this order is stable against every small turn, so no spiral, canting or other order lies lower.", "In one direction its order has next to no stiffness, since its layers or chains are hardly coupled or since couplings cancel, and a lone layer or chain of such spins never quite orders. So the Monte Carlo's figure is only an estimate: the temperature at which the order spreads across the finite sample that was simulated, or across one of its layers. Whether and where the real crystal orders would depend on its anisotropy and on quantum fluctuations, which are left out.", "The magnons are from linear spin-wave theory without anisotropy. The long waves' speed in the slowest direction couldn't be settled."]}, "run_times": {"this_property": ["r²SCAN+rVV10 single point, 14 runs (24 atoms, 32 k-points, spin-polarised): 14 to 35 s each on 16 vCPUs (Intel Xeon), summing to 5.0 min.", "UppASD, classical Heisenberg Monte Carlo temperature scan with the model's ground state and spin waves (2 spins and 4 couplings per cell, supercells of some thousands of spins): 23 s on 16 vCPUs (AMD EPYC).", "Together these used 86 vCPU-minutes."]}}